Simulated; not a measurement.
{"formula": "Sc6PdIn5", "space_group": "Cmmm", "property": "magnetic ground state among collinear orders", "method": {"name": "r²SCAN", "program": "dft", "known_error": "On metals with no moment on V to Ni or in an f shell in our tests, it told rightly whether a magnet has a net moment or is an antiferromagnet in 4 of 7, gave moments to 7 of 18 that have no magnetic order, and made weak magnets' moments several times too large. Its competing phases and elements may have used any of our builds. Put on one zero, their energies agreed within 0.13 meV per atom in nine of ten, but about one magnetic run in fifty ended in another state."}, "notes": ["The moments are spins alone, and a site's is that within a sphere whose radius is about 0.4 of its atom's shortest bond.", "A label such as Sc1 counts that element's sites, in the structure's order."], "caution": "Some of these results are doubtful; see the notes after them.", "structure": {"cell": {"a": 4.528, "b": 13.628, "c": 8.36}, "sites": [["Sc", "4k", 0, 0, 0.2402], ["Sc", "8n", 0, 0.3352, 0.2433], ["Pd", "2b", 0.5, 0, 0], ["In", "2c", 0.5, 0, 0.5], ["In", "4i", 0, 0.1613, 0], ["In", "4j", 0, 0.1669, 0.5]], "relaxed_in": "r²SCAN", "starting_structure": "a calculated one from the Alexandria database"}, "values": {"magnetic_order": "antiferromagnetic", "kind_of_order_is_decided_in_this_method": false, "net_moment_μB_per_formula_unit": 0.0, "site_moments_μB": {"Sc1": [0.22, -0.22], "Sc2": [0.26, -0.26]}, "list_of_orders": [{"order": "the ground state's order (spins opposed in all of the Sc1–Sc1 pairs at 3.93 Å, all of the Sc2–Sc2 pairs at 4.01 Å, all at 4.24 Å and none at 4.51 Å)", "energy_meV_per_magnetic_atom": -2.1}, {"order": "spins opposed in none of the Sc1–Sc1 pairs at 3.93 Å, none of the Sc2–Sc2 pairs at 4.01 Å, all at 4.24 Å and none at 4.51 Å", "energy_meV_per_magnetic_atom": -1.5}, {"order": "parallel spins (0.2 μB on only 2/3 of the Sc)", "energy_meV_per_magnetic_atom": 0}]}, "ground_state": {"method": "r²SCAN", "program": "dft", "energy_above_hull_meV_per_atom": 60}, "notes_on_the_results": {"notes": ["By their coarse meshes of k-points, the list's energies can be several meV off.", "The magnetic order is undecided, since the lowest states are too close to rank with confidence. One of them has a net moment of 1.8 μB per formula unit, and the values are for another. Spins are parallel out to 3.24 Å, and opposed in all of the Sc1–Sc1 pairs at 4.02 Å and in all of the Sc2–Sc2 pairs at 4.07 Å. The spins form alternating (001) layers, 4.0 to 4.3 Å apart. DFT often gives a metal weak moments that the real one lacks, so this one's may not be real.", "This is the lowest state found from 26 collinear starts. The list's distances and energies, per Sc, are from rougher runs with fewer k-points, on the structure to which parallel spins first relaxed. With the two compared states relaxed and with the full k-points, this state lies 1.3 meV per Sc below parallel spins. The list leaves out further states, from +2.6 up."]}}